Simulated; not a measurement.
{"formula": "Mg2AlCr3S8", "space_group": "R-3m", "property": "band gap", "method": {"name": "HSE06, without phonons or spin–orbit coupling", "program": "dft", "known_error": "In our tests on 44 magnetic insulators of 3d metals, HSE06 missed the measured gap, mostly an edge of absorption, by 0.7 eV on average, and was usually too wide."}, "notes": ["Whether the gap is direct is judged in the zone of the magnetic cell, which is twice as large as the crystal's primitive cell and folds its bands.", "HSE06 can open a false gap in a magnetic chalcogenide, pnictide or intermetallic compound of V, Cr, Fe, Co or Ni that is really a metal, or make a real gap far too wide: in one of our tests three times the measured one.", "Excitations within a partly filled d shell can absorb light far below this gap.", "The remaining notes are on the crystal's structure and ground state.", "r²SCAN can choose the wrong magnetic order, or give one to a crystal that really has none."], "structure": {"cell": {"a": 7.209, "c": 17.569}, "sites": [["Mg", "6c", 0, 0, 0.3759], ["Al", "3a", 0, 0, 0], ["Cr", "9d", 0.5, 0, 0.5], ["S", "6c", 0, 0, 0.2377], ["S", "18h", 0.1499, 0.8501, 0.0872]], "relaxed_in": "r²SCAN", "starting_structure": "a calculated one from the Materials Project"}, "values": {"band_gap_eV": 2.83, "gap_type": "indirect", "least_direct_gap_eV": 3.14}, "ground_state": {"method": "r²SCAN", "program": "dft", "energy_above_hull_meV_per_atom": 1, "band_gap_eV": 2.14, "magnetic_order": "antiferromagnetic"}, "run_times": {"this_property": ["HSE06 single point with band energies (28 atoms, 16 k-points, bands at 6 k-points, spin-polarised): 70 s on 16 vCPUs (AMD EPYC)."]}}